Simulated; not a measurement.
{"material": "amorphous Al₀.₉Ga₀.₁O₁.₀₉N₀.₂₇ on GaN", "family": "amorphous insulators on GaN and silicon carbide", "design": {"channel": "GaN", "host": "Al", "guest": "Ga", "share": 0.1, "nitrogen": 0.2}, "what": "one periodic stack of amorphous Al₀.₉Ga₀.₁O₁.₀₉N₀.₂₇ and GaN(0001), with two interfaces", "formula": "Al51Ga126H18N137O69", "method": "Quenched from the melt with the learned potential PET-MAD, and partly relaxed in r²SCAN with the channel's inner planes held. The barriers use this stack's line-up, HSE06 edges for the channel, and dielectric-dependent PBE0 edges for the vibrating glass. The channel is two mirrored halves, whose backs are capped with hydrogen and face each other across a gap.", "check_against_measurements": {"summary": "Barriers for holes were compared with 18 photoemission values from three groups, mostly of simple oxides on GaN. A change of insulator within one group's values was 0.63 eV off, against 1.03 eV for predicting no change, but among the metal oxides alone it was hardly better than predicting no change. Barriers for electrons failed the same check (1.6 eV off, no better than no change), and oxynitrides, the interface's own dipole and the other properties are unchecked.", "properties": {"barrier for holes": {"bar": "missed, with an error in a change of 0.63 eV, where 0.5 was allowed and predicting no change gives 1.03", "least_change_taken_as_resolved": "0.65 eV"}}, "failed": {"barrier for electrons": "an error in a change of 1.63 eV, against a bar of 0.50 and 1.60 for predicting no change"}}, "known_limit": "Against 12 measured cases on GaN and SiC, ten of this method's conduction edges were within about 0.8 eV, as often high as low. MgO's was about 3 eV too low, and that of an oxide of Al and Ti 1.5 eV too high. So a change in the barrier for electrons between insulators was no better than predicting none.", "caveats": ["By our own rule, a cell is partly crystallised if its cations' strongest Bragg peak is over half a perfect crystal's. Glassy ones have 0.15 to 0.4 of it, and some lie between.", "The hybrid's gaps of these glasses can miss those of real films by about 2 eV either way. Silica's is 9.9 eV against a measured 8.9 (Afanas'ev and Stesmans, 2000), and MgO's barriers on GaN are 2.3 eV for holes and 0.1 for electrons, against a measured 1.2 and 2.8 (Supardan and colleagues, 2019)."], "against_photoemission": "This very pair wasn't compared. In the check's Al₂O₃ on GaN, the insulator's conduction edge over the channel's valence edge is 0.13 eV above the median of 3 series of measurements (whose values span 0.8 eV), and the barrier for holes is within 0.1 eV of the median of 2 series of measurements (whose values span 0.8 eV). Nitrogen moves the valence edge, and this design may miss by another amount.", "quench_ps": 13.8, "partly_crystallised": false, "strongest_bragg_peak_of_the_cations": 0.278, "barriers_ev": {"electrons": 1.633, "holes": 0.964}, "r2scan_gap_at_one_k_point_ev": 0.049, "largest_force_left_ev_angstrom": 0.052, "structure_from_learned_potential": {"lattice_angstrom": [[9.567, 5.524, 0.0], [-9.567, 5.524, 0.0], [0.0, 0.0, 47.527]], "sites_fractional": [["Ga", 0.0071, 0.5028, 0.593], ["Ga", 0.1696, 0.8289, 0.5887], ["Ga", 0.0062, 0.9991, 0.5899], ["Ga", 0.1742, 0.326, 0.5885], ["Ga", 0.3381, 0.6616, 0.5931], ["Ga", 0.3417, 0.1576, 0.5905], ["Ga", 0.5119, 0.5023, 0.5869], ["Ga", 0.6782, 0.8412, 0.5924], ["Ga", 0.5083, 0.9968, 0.5868], ["Ga", 0.6749, 0.3354, 0.587], ["Ga", 0.84, 0.6676, 0.5927], ["Ga", 0.8373, 0.1677, 0.5911], ["N", 0.1746, 0.6634, 0.5773], ["N", 0.3383, 0.9932, 0.5755], ["N", 0.1747, 0.1598, 0.576], ["N", 0.3389, 0.4981, 0.5767], ["N", 0.5053, 0.8253, 0.5773], ["N", 0.5026, 0.329, 0.5761], ["N", 0.6775, 0.6743, 0.5772], ["N", 0.8424, 0.0052, 0.5767], ["N", 0.6726, 0.1661, 0.5752], ["N", 0.8406, 0.5046, 0.5761], ["N", 0.0042, 0.8321, 0.5768], ["N", 0.0073, 0.3331, 0.5784], ["Ga", 0.1677, 0.6653, 0.5363], ["Ga", 0.3333, 0.9992, 0.535], ["Ga", 0.1674, 0.1652, 0.5354], ["Ga", 0.3337, 0.5006, 0.5358], ["Ga", 0.5003, 0.8303, 0.5361], ["Ga", 0.4995, 0.332, 0.5352], ["Ga", 0.6697, 0.6694, 0.5361], ["Ga", 0.8343, 0.001, 0.5359], ["Ga", 0.6678, 0.1667, 0.5348], ["Ga", 0.8352, 0.5021, 0.5358], ["Ga", 0.9998, 0.8326, 0.5359], ["Ga", 0.0003, 0.3336, 0.5366], ["N", 0.0, 0.5, 0.5222], ["N", 0.1667, 0.8333, 0.5222], ["N", 0.0, 0.0, 0.5222], ["N", 0.1667, 0.3333, 0.5222], ["N", 0.3333, 0.6667, 0.5222], ["N", 0.3333, 0.1667, 0.5222], ["N", 0.5, 0.5, 0.5222], ["N", 0.6667, 0.8333, 0.5222], ["N", 0.5, 0.0, 0.5222], ["N", 0.6667, 0.3333, 0.5222], ["N", 0.8333, 0.6667, 0.5222], ["N", 0.8333, 0.1667, 0.5222], ["Ga", 0.0, 0.5, 0.4811], ["Ga", 0.1667, 0.8333, 0.4811], ["Ga", 0.0, 0.0, 0.4811], ["Ga", 0.1667, 0.3333, 0.4811], ["Ga", 0.3333, 0.6667, 0.4811], ["Ga", 0.3333, 0.1667, 0.4811], ["Ga", 0.5, 0.5, 0.4811], ["Ga", 0.6667, 0.8333, 0.4811], ["Ga", 0.5, 0.0, 0.4811], ["Ga", 0.6667, 0.3333, 0.4811], ["Ga", 0.8333, 0.6667, 0.4811], ["Ga", 0.8333, 0.1667, 0.4811], ["N", 0.1667, 0.6667, 0.4676], ["N", 0.3333, 1.0, 0.4676], ["N", 0.1667, 0.1667, 0.4676], ["N", 0.3333, 0.5, 0.4676], ["N", 0.5, 0.8333, 0.4676], ["N", 0.5, 0.3333, 0.4676], ["N", 0.6667, 0.6667, 0.4676], ["N", 0.8333, 1.0, 0.4676], ["N", 0.6667, 0.1667, 0.4676], ["N", 0.8333, 0.5, 0.4676], ["N", 0.0, 0.8333, 0.4676], ["N", 1.0, 0.3333, 0.4676], ["Ga", 0.1667, 0.6667, 0.4264], ["Ga", 0.3333, 1.0, 0.4264], ["Ga", 0.1667, 0.1667, 0.4264], ["Ga", 0.3333, 0.5, 0.4264], ["Ga", 0.5, 0.8333, 0.4264], ["Ga", 0.5, 0.3333, 0.4264], ["Ga", 0.6667, 0.6667, 0.4264], ["Ga", 0.8333, 1.0, 0.4264], ["Ga", 0.6667, 0.1667, 0.4264], ["Ga", 0.8333, 0.5, 0.4264], ["Ga", 0.0, 0.8333, 0.4264], ["Ga", 1.0, 0.3333, 0.4264], ["N", 0.0, 0.5, 0.4129], ["N", 0.1667, 0.8333, 0.4129], ["N", 0.0, 0.0, 0.4129], ["N", 0.1667, 0.3333, 0.4129], ["N", 0.3333, 0.6667, 0.4129], ["N", 0.3333, 0.1667, 0.4129], ["N", 0.5, 0.5, 0.4129], ["N", 0.6667, 0.8333, 0.4129], ["N", 0.5, 0.0, 0.4129], ["N", 0.6667, 0.3333, 0.4129], ["N", 0.8333, 0.6667, 0.4129], ["N", 0.8333, 0.1667, 0.4129], ["Ga", 0.0, 0.5, 0.3718], ["Ga", 0.1667, 0.8333, 0.3718], ["Ga", 0.0, 0.0, 0.3718], ["Ga", 0.1667, 0.3333, 0.3718], ["Ga", 0.3333, 0.6667, 0.3718], ["Ga", 0.3333, 0.1667, 0.3718], ["Ga", 0.5, 0.5, 0.3718], ["Ga", 0.6667, 0.8333, 0.3718], ["Ga", 0.5, 0.0, 0.3718], ["Ga", 0.6667, 0.3333, 0.3718], ["Ga", 0.8333, 0.6667, 0.3718], ["Ga", 0.8333, 0.1667, 0.3718], ["N", 0.1667, 0.6667, 0.3583], ["N", 0.3333, 1.0, 0.3583], ["N", 0.1667, 0.1667, 0.3583], ["N", 0.3333, 0.5, 0.3583], ["N", 0.5, 0.8333, 0.3583], ["N", 0.5, 0.3333, 0.3583], ["N", 0.6667, 0.6667, 0.3583], ["N", 0.8333, 1.0, 0.3583], ["N", 0.6667, 0.1667, 0.3583], ["N", 0.8333, 0.5, 0.3583], ["N", 0.0, 0.8333, 0.3583], ["N", 1.0, 0.3333, 0.3583], ["H", 0.3333, 1.0, 0.3368], ["H", 0.1667, 0.1667, 0.3368], ["H", 0.3333, 0.5, 0.3368], ["H", 0.5, 0.8333, 0.3368], ["H", 0.6667, 0.6667, 0.3368], ["H", 0.6667, 0.1667, 0.3368], ["H", 0.8333, 0.5, 0.3368], ["H", 0.0, 0.8333, 0.3368], ["H", 1.0, 0.3333, 0.3368], ["Ga", 0.9979, 0.5026, 0.9972], ["Ga", 0.1655, 0.8409, 0.0016], ["Ga", 0.9899, 0.9975, 0.0001], ["Ga", 0.1657, 0.3311, 0.9983], ["Ga", 0.3228, 0.668, 0.9952], ["Ga", 0.3258, 0.1675, 0.9957], ["Ga", 0.5008, 0.5032, 0.9999], ["Ga", 0.6606, 0.834, 0.001], ["Ga", 0.4989, 0.0003, 0.0011], ["Ga", 0.6619, 0.33, 0.0018], ["Ga", 0.8262, 0.6665, 0.0009], ["Ga", 0.8292, 0.1735, 0.0026], ["N", 0.1614, 0.6695, 0.0129], ["N", 0.3341, 0.0067, 0.0127], ["N", 0.1606, 0.1631, 0.0129], ["N", 0.3308, 0.5021, 0.0106], ["N", 0.4911, 0.8293, 0.0134], ["N", 0.4944, 0.333, 0.0133], ["N", 0.6639, 0.6686, 0.0143], ["N", 0.8255, 0.0008, 0.0145], ["N", 0.6601, 0.1662, 0.0159], ["N", 0.8305, 0.4997, 0.0122], ["N", 0.9922, 0.8329, 0.0142], ["N", 0.0061, 0.3427, 0.0135], ["Ga", 0.1665, 0.6665, 0.0538], ["Ga", 0.3342, 0.0022, 0.0541], ["Ga", 0.1666, 0.1665, 0.0538], ["Ga", 0.3327, 0.5009, 0.0531], ["Ga", 0.498, 0.8321, 0.0542], ["Ga", 0.4983, 0.3326, 0.0541], ["Ga", 0.6663, 0.6668, 0.055], ["Ga", 0.8325, 0.9997, 0.055], ["Ga", 0.6658, 0.1662, 0.0558], ["Ga", 0.834, 0.4999, 0.0541], ["Ga", 0.999, 0.8336, 0.0549], ["Ga", 0.0022, 0.3358, 0.0543], ["N", 0.0, 0.5, 0.0681], ["N", 0.1667, 0.8333, 0.0681], ["N", 0.0, 0.0, 0.0681], ["N", 0.1667, 0.3333, 0.0681], ["N", 0.3333, 0.6667, 0.0681], ["N", 0.3333, 0.1667, 0.0681], ["N", 0.5, 0.5, 0.0681], ["N", 0.6667, 0.8333, 0.0681], ["N", 0.5, 0.0, 0.0681], ["N", 0.6667, 0.3333, 0.0681], ["N", 0.8333, 0.6667, 0.0681], ["N", 0.8333, 0.1667, 0.0681], ["Ga", 0.0, 0.5, 0.1093], ["Ga", 0.1667, 0.8333, 0.1093], ["Ga", 0.0, 0.0, 0.1093], ["Ga", 0.1667, 0.3333, 0.1093], ["Ga", 0.3333, 0.6667, 0.1093], ["Ga", 0.3333, 0.1667, 0.1093], ["Ga", 0.5, 0.5, 0.1093], ["Ga", 0.6667, 0.8333, 0.1093], ["Ga", 0.5, 0.0, 0.1093], ["Ga", 0.6667, 0.3333, 0.1093], ["Ga", 0.8333, 0.6667, 0.1093], ["Ga", 0.8333, 0.1667, 0.1093], ["N", 0.1667, 0.6667, 0.1228], ["N", 0.3333, 1.0, 0.1228], ["N", 0.1667, 0.1667, 0.1228], ["N", 0.3333, 0.5, 0.1228], ["N", 0.5, 0.8333, 0.1228], ["N", 0.5, 0.3333, 0.1228], ["N", 0.6667, 0.6667, 0.1228], ["N", 0.8333, 1.0, 0.1228], ["N", 0.6667, 0.1667, 0.1228], ["N", 0.8333, 0.5, 0.1228], ["N", 0.0, 0.8333, 0.1228], ["N", 1.0, 0.3333, 0.1228], ["Ga", 0.1667, 0.6667, 0.1639], ["Ga", 0.3333, 1.0, 0.1639], ["Ga", 0.1667, 0.1667, 0.1639], ["Ga", 0.3333, 0.5, 0.1639], ["Ga", 0.5, 0.8333, 0.1639], ["Ga", 0.5, 0.3333, 0.1639], ["Ga", 0.6667, 0.6667, 0.1639], ["Ga", 0.8333, 1.0, 0.1639], ["Ga", 0.6667, 0.1667, 0.1639], ["Ga", 0.8333, 0.5, 0.1639], ["Ga", 0.0, 0.8333, 0.1639], ["Ga", 1.0, 0.3333, 0.1639], ["N", 0.0, 0.5, 0.1774], ["N", 0.1667, 0.8333, 0.1774], ["N", 0.0, 0.0, 0.1774], ["N", 0.1667, 0.3333, 0.1774], ["N", 0.3333, 0.6667, 0.1774], ["N", 0.3333, 0.1667, 0.1774], ["N", 0.5, 0.5, 0.1774], ["N", 0.6667, 0.8333, 0.1774], ["N", 0.5, 0.0, 0.1774], ["N", 0.6667, 0.3333, 0.1774], ["N", 0.8333, 0.6667, 0.1774], ["N", 0.8333, 0.1667, 0.1774], ["Ga", 0.0, 0.5, 0.2186], ["Ga", 0.1667, 0.8333, 0.2186], ["Ga", 0.0, 0.0, 0.2186], ["Ga", 0.1667, 0.3333, 0.2186], ["Ga", 0.3333, 0.6667, 0.2186], ["Ga", 0.3333, 0.1667, 0.2186], ["Ga", 0.5, 0.5, 0.2186], ["Ga", 0.6667, 0.8333, 0.2186], ["Ga", 0.5, 0.0, 0.2186], ["Ga", 0.6667, 0.3333, 0.2186], ["Ga", 0.8333, 0.6667, 0.2186], ["Ga", 0.8333, 0.1667, 0.2186], ["N", 0.1667, 0.6667, 0.2321], ["N", 0.3333, 1.0, 0.2321], ["N", 0.1667, 0.1667, 0.2321], ["N", 0.3333, 0.5, 0.2321], ["N", 0.5, 0.8333, 0.2321], ["N", 0.5, 0.3333, 0.2321], ["N", 0.6667, 0.6667, 0.2321], ["N", 0.8333, 1.0, 0.2321], ["N", 0.6667, 0.1667, 0.2321], ["N", 0.8333, 0.5, 0.2321], ["N", 0.0, 0.8333, 0.2321], ["N", 1.0, 0.3333, 0.2321], ["H", 0.3333, 1.0, 0.2535], ["H", 0.1667, 0.1667, 0.2535], ["H", 0.3333, 0.5, 0.2535], ["H", 0.5, 0.8333, 0.2535], ["H", 0.6667, 0.6667, 0.2535], ["H", 0.6667, 0.1667, 0.2535], ["H", 0.8333, 0.5, 0.2535], ["H", 0.0, 0.8333, 0.2535], ["H", 1.0, 0.3333, 0.2535], ["Al", 0.1667, 0.414, 0.8834], ["N", 0.6826, 0.1723, 0.9095], ["O", 0.948, 0.0114, 0.9626], ["O", 0.8023, 0.1815, 0.6295], ["Al", 0.7813, 0.8506, 0.8087], ["Al", 0.3448, 0.9359, 0.642], ["N", 0.8014, 0.4881, 0.8813], ["O", 0.5251, 0.489, 0.8642], ["Al", 0.0455, 0.1338, 0.6933], ["N", 0.3367, 0.1954, 0.9564], ["Al", 0.3906, 0.3352, 0.6934], ["O", 0.0787, 0.7995, 0.7901], ["Al", 0.2225, 0.2286, 0.9327], ["O", 0.1949, 0.6055, 0.7956], ["O", 0.6907, 0.7207, 0.6681], ["O", 0.7517, 0.9815, 0.876], ["Ga", 0.242, 0.2856, 0.7531], ["O", 0.8375, 0.818, 0.775], ["O", 0.1627, 0.5754, 0.6865], ["O", 0.1233, 0.0367, 0.9197], ["Al", 0.1561, 0.8201, 0.7564], ["Al", 0.8329, 0.1521, 0.8929], ["Al", 0.456, 0.5813, 0.8462], ["Al", 0.0507, 0.159, 0.8015], ["Al", 0.3378, 0.6398, 0.6738], ["O", 0.3367, 0.6143, 0.6318], ["O", 0.2681, 0.5022, 0.8507], ["N", 0.8374, 0.217, 0.9651], ["O", 0.5545, 0.5072, 0.9621], ["O", 0.6349, 0.4192, 0.8173], ["O", 0.1381, 0.2917, 0.9587], ["O", 0.0177, 0.5672, 0.9589], ["O", 0.3124, 0.9733, 0.7615], ["N", 0.9897, 0.521, 0.8397], ["O", 0.4649, 0.7382, 0.7022], ["Al", 0.662, 0.5643, 0.6518], ["O", 0.4856, 0.2136, 0.762], ["O", 0.7915, 0.8203, 0.9166], ["Al", 0.2281, 0.469, 0.8103], ["N", 0.3196, 0.6966, 0.9561], ["Al", 0.4607, 0.4545, 0.8996], ["N", 0.1866, 0.1316, 0.7815], ["O", 0.7292, 0.9076, 0.6296], ["N", 0.6757, 0.9317, 0.8123], ["O", 0.1525, 0.6784, 0.7389], ["O", 0.3602, 0.8238, 0.6669], ["Al", 0.9723, 0.4996, 0.8788], ["O", 0.9048, 0.1442, 0.7782], ["N", 0.1638, 0.3872, 0.7699], ["Ga", 0.003, 0.6724, 0.6463], ["Ga", 0.626, 0.1523, 0.7611], ["Al", 0.7509, 0.1001, 0.798], ["O", 0.4167, 0.5141, 0.8098], ["O", 0.3614, 0.4829, 0.6749], ["O", 0.6373, 0.2967, 0.9627], ["O", 0.5332, 0.0067, 0.8595], ["O", 0.8202, 0.3659, 0.68], ["Al", 0.9439, 0.9693, 0.9262], ["O", 0.576, 0.2684, 0.864], ["O", 0.5829, 0.1354, 0.6678], ["Ga", 0.5154, 0.2431, 0.6475], ["N", 0.5709, 0.397, 0.6729], ["Al", 0.6645, 0.3213, 0.8969], ["O", 0.4421, 0.0987, 0.8133], ["N", 0.2709, 0.3548, 0.9034], ["O", 0.4428, 0.1947, 0.7049], ["Al", 0.3562, 0.4682, 0.639], ["O", 0.175, 0.8202, 0.6279], ["Al", 0.5119, 0.3363, 0.9503], ["Al", 0.96, 0.1776, 0.9526], ["Al", 0.1757, 0.7299, 0.7019], ["O", 0.5485, 0.3674, 0.9142], ["O", 0.5224, 0.5095, 0.6258], ["Al", 0.3948, 0.0592, 0.7294], ["O", 0.6901, 0.3641, 0.7305], ["O", 0.2271, 0.3056, 0.6255], ["O", 0.9466, 0.5156, 0.7754], ["Al", 0.9351, 0.3322, 0.8378], ["Al", 0.8674, 0.4829, 0.7418], ["N", 0.8442, 0.691, 0.633], ["Al", 0.7587, 0.689, 0.75], ["Al", 0.8297, 0.3466, 0.6432], ["N", 0.9835, 0.5049, 0.6315], ["O", 0.3121, 0.902, 0.7094], ["O", 0.0353, 0.7422, 0.685], ["O", 0.1356, 0.8744, 0.9646], ["Al", 0.5418, 0.3762, 0.7452], ["O", 0.5571, 0.0535, 0.7265], ["O", 0.6787, 0.3403, 0.6256], ["Al", 0.0244, 0.9277, 0.7801], ["Al", 0.6412, 0.803, 0.8959], ["Al", 0.9963, 0.7124, 0.95], ["O", 0.0582, 0.8914, 0.7396], ["O", 0.1068, 0.7579, 0.9202], ["Al", 0.1682, 0.6367, 0.9333], ["Al", 0.661, 0.4512, 0.8534], ["Al", 0.3444, 0.1074, 0.787], ["O", 0.0224, 0.0086, 0.6295], ["O", 0.6553, 0.9534, 0.6815], ["Al", 0.9971, 0.2624, 0.7506], ["N", 0.3405, 0.1144, 0.6312], ["O", 0.6266, 0.5354, 0.7656], ["Al", 0.5869, 0.5309, 0.8028], ["Al", 0.5159, 0.0093, 0.8977], ["O", 0.9353, 0.1218, 0.9174], ["O", 0.6245, 0.7917, 0.9625], ["O", 0.9664, 0.9808, 0.8123], ["Al", 0.6722, 0.6779, 0.9435], ["O", 0.8638, 0.6361, 0.7305], ["Ga", 0.9974, 0.3886, 0.6939], ["N", 0.9636, 0.3147, 0.8751], ["O", 0.5067, 0.9759, 0.6251], ["Al", 0.6364, 0.2856, 0.6948], ["O", 0.832, 0.6871, 0.96], ["O", 0.5573, 0.6287, 0.913], ["O", 0.5403, 0.8719, 0.9124], ["O", 0.0617, 0.1757, 0.7292], ["O", 0.9934, 0.2407, 0.677], ["N", 0.9676, 0.3928, 0.7323], ["O", 0.2173, 0.1894, 0.6784], ["Al", 0.6233, 0.9192, 0.8485], ["Al", 0.2206, 0.9525, 0.9302], ["O", 0.37, 0.9996, 0.9118], ["Al", 0.5685, 0.156, 0.8383], ["O", 0.0648, 0.2994, 0.8214], ["Al", 0.8527, 0.8641, 0.6488], ["Al", 0.4847, 0.9175, 0.6977], ["O", 0.1285, 0.5439, 0.9008], ["Al", 0.9426, 0.8093, 0.7095], ["Ga", 0.0386, 0.6263, 0.808], ["Al", 0.4955, 0.8311, 0.9481], ["Al", 0.6647, 0.0284, 0.6475], ["Al", 0.6452, 0.7952, 0.6957], ["Al", 0.6753, 0.1679, 0.9489], ["O", 0.5429, 0.7473, 0.8623], ["O", 0.7578, 0.7853, 0.7206], ["O", 0.5401, 0.0008, 0.9624], ["N", 0.394, 0.3778, 0.7302], ["O", 0.7574, 0.2164, 0.825], ["O", 0.9493, 0.9444, 0.6832], ["Al", 0.1911, 0.1423, 0.6426], ["O", 0.6867, 0.6829, 0.8217], ["Al", 0.1136, 0.5251, 0.7617]]}, "structure_after_r2scan": {"lattice_angstrom": [[9.567, 5.524, 0.0], [-9.567, 5.524, 0.0], [0.0, 0.0, 47.527]], "sites_fractional": [["Ga", 0.0018, 0.5002, 0.5946], ["Ga", 0.1672, 0.8293, 0.5901], ["Ga", 0.0018, 0.9971, 0.59], ["Ga", 0.1698, 0.3252, 0.5885], ["Ga", 0.3348, 0.6622, 0.5931], ["Ga", 0.3363, 0.1566, 0.5902], ["Ga", 0.5077, 0.5002, 0.5873], ["Ga", 0.6747, 0.8363, 0.5903], ["Ga", 0.5032, 0.9944, 0.5872], ["Ga", 0.6689, 0.3318, 0.5878], ["Ga", 0.8358, 0.6649, 0.5934], ["Ga", 0.8337, 0.1666, 0.5905], ["N", 0.1695, 0.6621, 0.5783], ["N", 0.335, 0.9922, 0.5757], ["N", 0.1699, 0.1591, 0.5761], ["N", 0.3358, 0.4976, 0.5771], ["N", 0.5023, 0.8244, 0.5771], ["N", 0.4992, 0.3281, 0.5763], ["N", 0.6739, 0.6699, 0.577], ["N", 0.839, 0.0038, 0.5765], ["N", 0.6681, 0.164, 0.5754], ["N", 0.836, 0.5009, 0.577], ["N", 0.0006, 0.83, 0.5773], ["N", 0.0035, 0.3328, 0.5787], ["Ga", 0.1669, 0.6653, 0.5368], ["Ga", 0.3329, 0.9988, 0.5351], ["Ga", 0.1669, 0.1651, 0.5353], ["Ga", 0.3335, 0.5007, 0.5358], ["Ga", 0.4998, 0.8307, 0.5358], ["Ga", 0.4995, 0.332, 0.5352], ["Ga", 0.6693, 0.6682, 0.5358], ["Ga", 0.8344, 0.0011, 0.5356], ["Ga", 0.6672, 0.1666, 0.5349], ["Ga", 0.8348, 0.5016, 0.5363], ["Ga", 0.9996, 0.8323, 0.5362], ["Ga", 1.0, 0.3341, 0.5366], ["N", 0.0, 0.5, 0.5222], ["N", 0.1667, 0.8333, 0.5222], ["N", 0.0, 0.0, 0.5222], ["N", 0.1667, 0.3333, 0.5222], ["N", 0.3333, 0.6667, 0.5222], ["N", 0.3333, 0.1667, 0.5222], ["N", 0.5, 0.5, 0.5222], ["N", 0.6667, 0.8333, 0.5222], ["N", 0.5, 0.0, 0.5222], ["N", 0.6667, 0.3333, 0.5222], ["N", 0.8333, 0.6667, 0.5222], ["N", 0.8333, 0.1667, 0.5222], ["Ga", 0.0, 0.5, 0.4811], ["Ga", 0.1667, 0.8333, 0.4811], ["Ga", 0.0, 0.0, 0.4811], ["Ga", 0.1667, 0.3333, 0.4811], ["Ga", 0.3333, 0.6667, 0.4811], ["Ga", 0.3333, 0.1667, 0.4811], ["Ga", 0.5, 0.5, 0.4811], ["Ga", 0.6667, 0.8333, 0.4811], ["Ga", 0.5, 0.0, 0.4811], ["Ga", 0.6667, 0.3333, 0.4811], ["Ga", 0.8333, 0.6667, 0.4811], ["Ga", 0.8333, 0.1667, 0.4811], ["N", 0.1667, 0.6667, 0.4676], ["N", 0.3333, 1.0, 0.4676], ["N", 0.1667, 0.1667, 0.4676], ["N", 0.3333, 0.5, 0.4676], ["N", 0.5, 0.8333, 0.4676], ["N", 0.5, 0.3333, 0.4676], ["N", 0.6667, 0.6667, 0.4676], ["N", 0.8333, 1.0, 0.4676], ["N", 0.6667, 0.1667, 0.4676], ["N", 0.8333, 0.5, 0.4676], ["N", 0.0, 0.8333, 0.4676], ["N", 1.0, 0.3333, 0.4676], ["Ga", 0.1667, 0.6667, 0.4264], ["Ga", 0.3333, 1.0, 0.4264], ["Ga", 0.1667, 0.1667, 0.4264], ["Ga", 0.3333, 0.5, 0.4264], ["Ga", 0.5, 0.8333, 0.4264], ["Ga", 0.5, 0.3333, 0.4264], ["Ga", 0.6667, 0.6667, 0.4264], ["Ga", 0.8333, 1.0, 0.4264], ["Ga", 0.6667, 0.1667, 0.4264], ["Ga", 0.8333, 0.5, 0.4264], ["Ga", 0.0, 0.8333, 0.4264], ["Ga", 1.0, 0.3333, 0.4264], ["N", 0.0, 0.5, 0.4129], ["N", 0.1667, 0.8333, 0.4129], ["N", 0.0, 0.0, 0.4129], ["N", 0.1667, 0.3333, 0.4129], ["N", 0.3333, 0.6667, 0.4129], ["N", 0.3333, 0.1667, 0.4129], ["N", 0.5, 0.5, 0.4129], ["N", 0.6667, 0.8333, 0.4129], ["N", 0.5, 0.0, 0.4129], ["N", 0.6667, 0.3333, 0.4129], ["N", 0.8333, 0.6667, 0.4129], ["N", 0.8333, 0.1667, 0.4129], ["Ga", 0.0, 0.5, 0.3718], ["Ga", 0.1667, 0.8333, 0.3718], ["Ga", 0.0, 0.0, 0.3718], ["Ga", 0.1667, 0.3333, 0.3718], ["Ga", 0.3333, 0.6667, 0.3718], ["Ga", 0.3333, 0.1667, 0.3718], ["Ga", 0.5, 0.5, 0.3718], ["Ga", 0.6667, 0.8333, 0.3718], ["Ga", 0.5, 0.0, 0.3718], ["Ga", 0.6667, 0.3333, 0.3718], ["Ga", 0.8333, 0.6667, 0.3718], ["Ga", 0.8333, 0.1667, 0.3718], ["N", 0.1667, 0.6667, 0.3583], ["N", 0.3333, 1.0, 0.3583], ["N", 0.1667, 0.1667, 0.3583], ["N", 0.3333, 0.5, 0.3583], ["N", 0.5, 0.8333, 0.3583], ["N", 0.5, 0.3333, 0.3583], ["N", 0.6667, 0.6667, 0.3583], ["N", 0.8333, 1.0, 0.3583], ["N", 0.6667, 0.1667, 0.3583], ["N", 0.8333, 0.5, 0.3583], ["N", 0.0, 0.8333, 0.3583], ["N", 1.0, 0.3333, 0.3583], ["H", 0.3333, 1.0, 0.3368], ["H", 0.1667, 0.1667, 0.3368], ["H", 0.3333, 0.5, 0.3368], ["H", 0.5, 0.8333, 0.3368], ["H", 0.6667, 0.6667, 0.3368], ["H", 0.6667, 0.1667, 0.3368], ["H", 0.8333, 0.5, 0.3368], ["H", 0.0, 0.8333, 0.3368], ["H", 1.0, 0.3333, 0.3368], ["Ga", 0.9992, 0.504, 0.9977], ["Ga", 0.1671, 0.8432, 0.0016], ["Ga", 0.9914, 1.0, 0.0002], ["Ga", 0.1663, 0.3324, 0.9985], ["Ga", 0.3238, 0.6697, 0.9958], ["Ga", 0.3286, 0.1718, 0.9962], ["Ga", 0.5025, 0.5053, 0.0001], ["Ga", 0.6618, 0.8356, 0.0015], ["Ga", 0.5005, 0.0022, 0.0015], ["Ga", 0.663, 0.3317, 0.002], ["Ga", 0.8274, 0.6687, 0.0012], ["Ga", 0.83, 0.1752, 0.0027], ["N", 0.1625, 0.6717, 0.0131], ["N", 0.3353, 0.0086, 0.0126], ["N", 0.1618, 0.165, 0.0129], ["N", 0.332, 0.5034, 0.0107], ["N", 0.4924, 0.831, 0.0136], ["N", 0.4967, 0.3359, 0.0136], ["N", 0.6655, 0.6708, 0.0145], ["N", 0.8271, 0.0027, 0.0145], ["N", 0.6614, 0.1682, 0.016], ["N", 0.8317, 0.5019, 0.0123], ["N", 0.994, 0.8352, 0.014], ["N", 0.0072, 0.3441, 0.0136], ["Ga", 0.1666, 0.6669, 0.0539], ["Ga", 0.3342, 0.0024, 0.0541], ["Ga", 0.1666, 0.1667, 0.0539], ["Ga", 0.3327, 0.5008, 0.0532], ["Ga", 0.4982, 0.8323, 0.0544], ["Ga", 0.4987, 0.333, 0.0543], ["Ga", 0.6665, 0.667, 0.0551], ["Ga", 0.8326, 0.0, 0.055], ["Ga", 0.6658, 0.1665, 0.0559], ["Ga", 0.8341, 0.5002, 0.0542], ["Ga", 0.9991, 0.8339, 0.0549], ["Ga", 0.0024, 0.336, 0.0544], ["N", 0.0, 0.5, 0.0681], ["N", 0.1667, 0.8333, 0.0681], ["N", 0.0, 0.0, 0.0681], ["N", 0.1667, 0.3333, 0.0681], ["N", 0.3333, 0.6667, 0.0681], ["N", 0.3333, 0.1667, 0.0681], ["N", 0.5, 0.5, 0.0681], ["N", 0.6667, 0.8333, 0.0681], ["N", 0.5, 0.0, 0.0681], ["N", 0.6667, 0.3333, 0.0681], ["N", 0.8333, 0.6667, 0.0681], ["N", 0.8333, 0.1667, 0.0681], ["Ga", 0.0, 0.5, 0.1093], ["Ga", 0.1667, 0.8333, 0.1093], ["Ga", 0.0, 0.0, 0.1093], ["Ga", 0.1667, 0.3333, 0.1093], ["Ga", 0.3333, 0.6667, 0.1093], ["Ga", 0.3333, 0.1667, 0.1093], ["Ga", 0.5, 0.5, 0.1093], ["Ga", 0.6667, 0.8333, 0.1093], ["Ga", 0.5, 0.0, 0.1093], ["Ga", 0.6667, 0.3333, 0.1093], ["Ga", 0.8333, 0.6667, 0.1093], ["Ga", 0.8333, 0.1667, 0.1093], ["N", 0.1667, 0.6667, 0.1228], ["N", 0.3333, 1.0, 0.1228], ["N", 0.1667, 0.1667, 0.1228], ["N", 0.3333, 0.5, 0.1228], ["N", 0.5, 0.8333, 0.1228], ["N", 0.5, 0.3333, 0.1228], ["N", 0.6667, 0.6667, 0.1228], ["N", 0.8333, 1.0, 0.1228], ["N", 0.6667, 0.1667, 0.1228], ["N", 0.8333, 0.5, 0.1228], ["N", 0.0, 0.8333, 0.1228], ["N", 1.0, 0.3333, 0.1228], ["Ga", 0.1667, 0.6667, 0.1639], ["Ga", 0.3333, 1.0, 0.1639], ["Ga", 0.1667, 0.1667, 0.1639], ["Ga", 0.3333, 0.5, 0.1639], ["Ga", 0.5, 0.8333, 0.1639], ["Ga", 0.5, 0.3333, 0.1639], ["Ga", 0.6667, 0.6667, 0.1639], ["Ga", 0.8333, 1.0, 0.1639], ["Ga", 0.6667, 0.1667, 0.1639], ["Ga", 0.8333, 0.5, 0.1639], ["Ga", 0.0, 0.8333, 0.1639], ["Ga", 1.0, 0.3333, 0.1639], ["N", 0.0, 0.5, 0.1774], ["N", 0.1667, 0.8333, 0.1774], ["N", 0.0, 0.0, 0.1774], ["N", 0.1667, 0.3333, 0.1774], ["N", 0.3333, 0.6667, 0.1774], ["N", 0.3333, 0.1667, 0.1774], ["N", 0.5, 0.5, 0.1774], ["N", 0.6667, 0.8333, 0.1774], ["N", 0.5, 0.0, 0.1774], ["N", 0.6667, 0.3333, 0.1774], ["N", 0.8333, 0.6667, 0.1774], ["N", 0.8333, 0.1667, 0.1774], ["Ga", 0.0, 0.5, 0.2186], ["Ga", 0.1667, 0.8333, 0.2186], ["Ga", 0.0, 0.0, 0.2186], ["Ga", 0.1667, 0.3333, 0.2186], ["Ga", 0.3333, 0.6667, 0.2186], ["Ga", 0.3333, 0.1667, 0.2186], ["Ga", 0.5, 0.5, 0.2186], ["Ga", 0.6667, 0.8333, 0.2186], ["Ga", 0.5, 0.0, 0.2186], ["Ga", 0.6667, 0.3333, 0.2186], ["Ga", 0.8333, 0.6667, 0.2186], ["Ga", 0.8333, 0.1667, 0.2186], ["N", 0.1667, 0.6667, 0.2321], ["N", 0.3333, 1.0, 0.2321], ["N", 0.1667, 0.1667, 0.2321], ["N", 0.3333, 0.5, 0.2321], ["N", 0.5, 0.8333, 0.2321], ["N", 0.5, 0.3333, 0.2321], ["N", 0.6667, 0.6667, 0.2321], ["N", 0.8333, 1.0, 0.2321], ["N", 0.6667, 0.1667, 0.2321], ["N", 0.8333, 0.5, 0.2321], ["N", 0.0, 0.8333, 0.2321], ["N", 1.0, 0.3333, 0.2321], ["H", 0.3333, 1.0, 0.2535], ["H", 0.1667, 0.1667, 0.2535], ["H", 0.3333, 0.5, 0.2535], ["H", 0.5, 0.8333, 0.2535], ["H", 0.6667, 0.6667, 0.2535], ["H", 0.6667, 0.1667, 0.2535], ["H", 0.8333, 0.5, 0.2535], ["H", 0.0, 0.8333, 0.2535], ["H", 1.0, 0.3333, 0.2535], ["Al", 0.1719, 0.4184, 0.8824], ["N", 0.6817, 0.1748, 0.9095], ["O", 0.9506, 0.0156, 0.9626], ["O", 0.7928, 0.1714, 0.6294], ["Al", 0.7541, 0.8461, 0.8065], ["Al", 0.3474, 0.9517, 0.6443], ["N", 0.805, 0.492, 0.8803], ["O", 0.5281, 0.4956, 0.8634], ["Al", 0.0343, 0.1305, 0.693], ["N", 0.341, 0.2081, 0.9573], ["Al", 0.3729, 0.3427, 0.6931], ["O", 0.0658, 0.7955, 0.7906], ["Al", 0.2247, 0.2323, 0.9331], ["O", 0.1773, 0.5963, 0.7965], ["O", 0.6827, 0.7197, 0.6688], ["O", 0.7483, 0.9855, 0.8756], ["Ga", 0.2177, 0.2723, 0.7534], ["O", 0.8163, 0.8013, 0.7754], ["O", 0.1529, 0.5723, 0.6873], ["O", 0.1246, 0.0392, 0.9201], ["Al", 0.148, 0.8205, 0.7567], ["Al", 0.832, 0.1546, 0.8927], ["Al", 0.4639, 0.5898, 0.8429], ["Al", 0.0302, 0.1507, 0.8013], ["Al", 0.3278, 0.6425, 0.6735], ["O", 0.3339, 0.6199, 0.6322], ["O", 0.2699, 0.5055, 0.8499], ["N", 0.8377, 0.2201, 0.9653], ["O", 0.5597, 0.5133, 0.9624], ["O", 0.648, 0.4395, 0.816], ["O", 0.1379, 0.2943, 0.9588], ["O", 0.0194, 0.569, 0.9593], ["O", 0.3051, 0.9724, 0.7635], ["N", 0.9741, 0.5168, 0.84], ["O", 0.4581, 0.748, 0.7011], ["Al", 0.6526, 0.5615, 0.6531], ["O", 0.4718, 0.221, 0.7653], ["O", 0.7922, 0.8241, 0.9164], ["Al", 0.2166, 0.4601, 0.8095], ["N", 0.3204, 0.6992, 0.9566], ["Al", 0.4645, 0.4613, 0.8986], ["N", 0.1671, 0.1231, 0.7823], ["O", 0.7228, 0.8927, 0.6284], ["N", 0.658, 0.9361, 0.8115], ["O", 0.1447, 0.6795, 0.7391], ["O", 0.3337, 0.8174, 0.6683], ["Al", 0.9774, 0.501, 0.8793], ["O", 0.8896, 0.1436, 0.7782], ["N", 0.1453, 0.3813, 0.7698], ["Ga", 0.0008, 0.6727, 0.6468], ["Ga", 0.6339, 0.1906, 0.7593], ["Al", 0.7321, 0.1037, 0.7961], ["O", 0.3963, 0.4894, 0.8083], ["O", 0.3523, 0.4855, 0.6749], ["O", 0.6376, 0.2993, 0.9629], ["O", 0.5246, 0.0057, 0.8605], ["O", 0.7846, 0.3272, 0.6805], ["Al", 0.9447, 0.9733, 0.926], ["O", 0.5771, 0.2745, 0.8633], ["O", 0.5016, 0.0983, 0.6704], ["Ga", 0.4987, 0.2478, 0.648], ["N", 0.5561, 0.3924, 0.675], ["Al", 0.6634, 0.3215, 0.896], ["O", 0.4179, 0.101, 0.817], ["N", 0.2747, 0.3596, 0.9037], ["O", 0.4285, 0.212, 0.7121], ["Al", 0.3485, 0.4709, 0.6387], ["O", 0.1719, 0.8262, 0.6293], ["Al", 0.5165, 0.3439, 0.95], ["Al", 0.9599, 0.1806, 0.9524], ["Al", 0.1761, 0.735, 0.7011], ["O", 0.5545, 0.3751, 0.9137], ["O", 0.5148, 0.506, 0.6266], ["Al", 0.3852, 0.0599, 0.7317], ["O", 0.6772, 0.3568, 0.7329], ["O", 0.2166, 0.3079, 0.6261], ["O", 0.9327, 0.5141, 0.7749], ["Al", 0.9231, 0.3251, 0.8381], ["Al", 0.8569, 0.4849, 0.7409], ["N", 0.8371, 0.6853, 0.6342], ["Al", 0.738, 0.683, 0.7482], ["Al", 0.8156, 0.3345, 0.6439], ["N", 0.9722, 0.4972, 0.6337], ["O", 0.3069, 0.9075, 0.7115], ["O", 0.0296, 0.7426, 0.6858], ["O", 0.137, 0.8745, 0.9642], ["Al", 0.5151, 0.3649, 0.7428], ["O", 0.5601, 0.0852, 0.723], ["O", 0.6641, 0.3257, 0.6268], ["Al", 0.0042, 0.9175, 0.7802], ["Al", 0.6406, 0.8056, 0.8955], ["Al", 0.9958, 0.7121, 0.9502], ["O", 0.0445, 0.8866, 0.7405], ["O", 0.102, 0.7549, 0.9198], ["Al", 0.1694, 0.6373, 0.9336], ["Al", 0.6586, 0.4542, 0.852], ["Al", 0.3293, 0.106, 0.7886], ["O", 0.0133, 0.0065, 0.6299], ["O", 0.6466, 0.9594, 0.6791], ["Al", 0.9794, 0.2589, 0.7498], ["N", 0.3299, 0.1182, 0.6304], ["O", 0.6046, 0.528, 0.763], ["Al", 0.5698, 0.5222, 0.7999], ["Al", 0.5145, 0.0088, 0.8983], ["O", 0.934, 0.124, 0.9172], ["O", 0.6261, 0.7949, 0.9629], ["O", 0.9405, 0.9712, 0.8118], ["Al", 0.6737, 0.6825, 0.9435], ["O", 0.8455, 0.6326, 0.729], ["Ga", 0.9862, 0.3861, 0.6933], ["N", 0.9637, 0.3185, 0.8754], ["O", 0.5017, 0.9692, 0.6258], ["Al", 0.6084, 0.2579, 0.6975], ["O", 0.8333, 0.6903, 0.9601], ["O", 0.5584, 0.6321, 0.9131], ["O", 0.5424, 0.8749, 0.913], ["O", 0.0429, 0.1687, 0.7291], ["O", 0.9868, 0.2404, 0.6767], ["N", 0.9551, 0.3929, 0.7318], ["O", 0.2075, 0.1885, 0.6784], ["Al", 0.6162, 0.9216, 0.8483], ["Al", 0.2142, 0.946, 0.9292], ["O", 0.3693, 0.9972, 0.9132], ["Al", 0.556, 0.1507, 0.8386], ["O", 0.0532, 0.2947, 0.8217], ["Al", 0.8488, 0.8573, 0.6488], ["Al", 0.476, 0.935, 0.6943], ["O", 0.133, 0.5469, 0.9008], ["Al", 0.9342, 0.8077, 0.7095], ["Ga", 0.023, 0.6206, 0.8071], ["Al", 0.4967, 0.8336, 0.9485], ["Al", 0.6641, 0.0048, 0.6432], ["Al", 0.636, 0.8011, 0.695], ["Al", 0.6756, 0.1708, 0.949], ["O", 0.5396, 0.7503, 0.8626], ["O", 0.7448, 0.792, 0.721], ["O", 0.5423, 0.0034, 0.9629], ["N", 0.3671, 0.381, 0.7305], ["O", 0.745, 0.2134, 0.8257], ["O", 0.9402, 0.9413, 0.6834], ["Al", 0.1813, 0.1435, 0.6422], ["O", 0.6396, 0.6781, 0.8196], ["Al", 0.101, 0.5228, 0.7611]]}, "definitions": "The barrier for holes is the channel's valence edge less the insulator's, and that for electrons is the insulator's conduction edge less the channel's. By our own rule, the glass's valence edge passes over one filled level for every 20 anions, which in oxides usually puts it 0.2 to 0.7 eV under the highest, and with nitrogen can put it further. Its conduction edge passes over up to as many empty levels that are spread over fewer than ten atoms.", "run_times": ["r²SCAN and HSE06 on the channel's crystal (4 atoms): 11 s on 16 vCPUs (Intel Xeon).", "melt, quench and vibrations of the glass with PET-MAD, 6 runs (123 atoms): 2,858 to 3,251 s each on 4 vCPUs (AMD EPYC).", "r²SCAN relaxation of the glass in the DFT code, 6 runs (123 atoms): 129 to 983 s each on 16 vCPUs (Intel Xeon).", "levels of the glass in the DFT code, once with HSE06 and twice with dielectric-dependent PBE0, 6 runs (123 atoms): 217 to 362 s each on 16 vCPUs (Intel Xeon).", "melt and quench of the insulator on the channel with PET-MAD, 10 runs (311 atoms): 717 to 1,972 s each on 16 vCPUs (AMD EPYC, Intel Xeon).", "r²SCAN relaxation of the stack in the DFT code, 10 runs (401 atoms): 360 to 924 s each on 16 vCPUs (Intel Xeon)."]}